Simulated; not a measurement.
{"formula": "AgMnP2S6", "space_group": "C2", "property": "effective masses", "method": {"name": "r²SCAN+rVV10 without spin–orbit coupling or phonons, as the bare bands' conductivity masses, averaged over each edge's carriers at 300 K", "program": "The DFT code and BoltzTraP2 26.3.1", "known_error": "Our tests don't cover masses that fail their checks, or that are from a gap under 0.1 eV."}, "notes": ["Carrier masses, by BoltzTraP2 on the DFT code's bands in r²SCAN+rVV10 without spin–orbit coupling, whose gap is 0.10 eV. They are averaged over the carriers in all of a band edge's valleys at 300 K, with one relaxation time. The figures in these notes are only a guide, and aren't given as values.", "The remaining notes are on the crystal's structure and ground state.", "r²SCAN+rVV10 can choose the wrong magnetic order, or give one to a crystal that really has none."], "caution": "Some of these results are doubtful; see the notes after them.", "structure": {"cell": {"a": 5.968, "b": 10.615, "c": 6.728, "beta": 104.98}, "sites": [["Ag", "2a", 0, 0, 0], ["Mn", "2a", 0, 0.6768, 0], ["P", "4c", 0.0562, 0.3384, 0.1695], ["S", "4c", 0.2208, 0.5032, 0.2541], ["S", "4c", 0.2351, 0.6829, 0.7574], ["S", "4c", 0.2421, 0.3199, 0.7429]], "relaxed_in": "r²SCAN+rVV10", "starting_structure": "a calculated one, made by putting other elements into a structure from the Materials Project or the Crystallography Open Database and relaxing it with the learned potential PET-OMat"}, "values": {"electron_mass_mₑ": null, "hole_mass_mₑ": null}, "ground_state": {"method": "r²SCAN+rVV10", "program": "dft", "energy_above_hull_meV_per_atom": 9, "magnetic_order": "antiferromagnetic"}, "notes_on_the_results": {"notes": ["Electrons: 0.52 mₑ at 7° from the normal to the bc plane, 2.76 at 7° from c and 3.73 along b, with a harmonic mean of 1.17. Within the layers the mass runs from 0.53 mₑ along a to 3.73 along b, with a harmonic mean of 0.92. Their density-of-states mass, with all bands and valleys, is 3.65 mₑ. At the edge's own wavevector, the next band of its spin lies 1.72 eV higher. Among the states within 0.1 eV of the edge, that vertical distance falls to about 1.56 eV.", "Holes: 1.35 mₑ at 7° from the normal to the bc plane, 1.73 along b and 3.44 at 7° from c, with a harmonic mean of 1.86. Within the layers the mass runs from 1.36 mₑ along a to 1.73 along b, with a harmonic mean of 1.52. Their density-of-states mass, with all bands and valleys, is 3.86 mₑ. At the edge's own wavevector, the next band of its spin lies 0.35 eV lower. Among the states within 0.1 eV of the edge, that vertical distance falls to about 0.21 eV.", "The magnetic cell is twice as large as the crystal's primitive cell. That folds the bands, so the next band can be the same one, brought from another wavevector.", "With a gap under 0.1 eV the masses are unsure, since a slight error in the levels could close it, or change a light mass greatly.", "The remaining notes are on the crystal's structure and ground state.", "Calculated moments can open a gap as narrow as this crystal's in one that is really a metal, as r²SCAN's do in TaSe₂, though a real gap may also be wider."]}, "run_times": {"this_property": ["r²SCAN+rVV10 single point with band energies, 7 runs (20 atoms, 240 k-points, spin-polarised): from 35 s (bands at 2 k-points) to 2.6 min (bands at 320 k-points) on 16 vCPUs (AMD EPYC), summing to 11 min.", "BoltzTraP2, band interpolation and Boltzmann transport (20 atoms, 8 bands, 582 irreducible k-points): 29 s on 4 vCPUs (AMD EPYC).", "Together these used 3.0 vCPU-hours."]}}